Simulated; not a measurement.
{"title": "Si₃H₈(g) → SiH(SiH₃)₂* + H*, at the two atoms of one dimer (bare Si and bare Ge) on Si(001)-2×1", "sort": "dissociative adsorption", "process": "epitaxy on Si from the vapour, or its doping, pretreatment or contamination", "equation": "Si₃H₈(g) → SiH(SiH₃)₂* + H*", "surface": "Si(001)-2×1: rows of dimers, eight to a cell. It is clean. The site is the two atoms of one dimer (Si and Ge), which are bare. In the equation, * marks a group on the surface.", "molecules": ["trisilane"], "series": [{"series": "dissociative adsorption, as the reaction changes (crystal: Si; face: (001)-2×1; cover of the other sites: none; at the two atoms of one dimer (bare Si and bare Ge))", "what_changes": "the reaction", "here": "Si₃H₈(g) → SiH(SiH₃)₂* + H*"}, {"series": "dissociative adsorption, as the site's atoms change (reaction: Si₃H₈(g) → SiH(SiH₃)₂* + H*; crystal: Si; face: (001)-2×1; cover of the other sites: none; site: the two atoms of one dimer)", "what_changes": "the site's atoms", "here": "at the two atoms of one dimer (bare Si and bare Ge)"}, {"series": "dissociative adsorption, as the cover of the other sites changes (reaction: Si₃H₈(g) → SiH(SiH₃)₂* + H*; crystal: Si; face: (001)-2×1; at the two atoms of one dimer (bare Si and bare Ge))", "what_changes": "the cover of the other sites", "here": "none"}, {"series": "dissociative adsorption, as the site changes (reaction: Si₃H₈(g) → SiH(SiH₃)₂* + H*; crystal: Si; face: (001)-2×1; cover of the other sites: none; site's atoms: Si and Ge)", "what_changes": "the site", "here": "at the two atoms of one dimer (bare Si and bare Ge)"}], "method": {"slab": "The slab has 7 atomic layers, and was built at the bulk's r²SCAN+rVV10 lattice constants. Its lowest two layers are held, as is the underside's ending of H. The top's reconstruction and cover were chosen, and weren't tested against others. For this record DFT relaxed all but the 64 held atoms of the slab's 144 (GeSi₁₁₁H₃₂), in a periodic cell of 15.37 by 15.37 Å at 90° (2.36 nm²) that is 27.5 Å high.", "dft": "Plane-wave PAW DFT in our DFT code, with a cutoff of 510 eV (around which the plane waves fade out), the single k-point (0.25, 0.25), Gaussian smearing of 0.02 eV and a dipole correction. Each gas is one molecule in a box, at the same cutoff. Structures were converged on r²SCAN+rVV10's own forces, to 0.03 eV/Å unless a doubt says otherwise, by our optimiser, in which a learned potential only chooses the next point. Each energy is then a single point with a search for lower electronic states, magnetic ones included. The values in HSE06-D3(BJ), rev-vdW-DF2 and RPBE are such single points on r²SCAN+rVV10's structures, and not those methods' own minima or saddles. RPBE has no dispersion term, so can put a state that dispersion binds, as it does a large adsorbed molecule, far too high.", "search": "Paths were searched with the potential PET-MAD (PET-MAD-S 1.6, learned from r²SCAN without spin), with D3(BJ) added. From 2 choices of reacting atoms it relaxed 233 poses with the bonds half made, tried to climb from 36 of them to saddles, and drove the bonds from 20 other starts, and found 10 paths, repeats included. The choices were of these sorts: SiH(SiH₃)₂ goes to the Si atom and H to the Ge atom; SiH(SiH₃)₂ goes to the Ge atom and H to the Si atom. Some of those tries were on this slab with its other bare atoms of group IV capped by H, since the potential can let them catch the fragments. A saddle from there was only a first guess on the bare slab. 3 of the lowest paths were then tried in DFT. The record gives one that runs downhill from the gas if there is one, and otherwise the lowest, preferring those without side reactions. Each saddle has a negative curvature in DFT, and was followed down on both sides. A lower path, or another reaction altogether, may exist. Any barrier between the gas and the path's start wasn't searched for in DFT.", "zero_point_terms": "They are harmonic, from the vibrations of 17 atoms at and around the reacting bonds, with all the others held. Each is for r²SCAN+rVV10's own states, and needn't suit a method whose value is between others.", "warnings": "The optimiser's points go through the program's interface for dynamics, which can warn of a trajectory's energy whenever the search jumps to an unrelated structure. A real change of electronic state at a given structure shows against its single point, and is then listed as a doubt."}, "known_errors": ["This sort of step missed our check against measurements. Against 3 measured activation energies of hydrides' and HCl's sticking on Si(001) and Ge(001), with zero-point terms added and the lowest of our mechanisms for each, r²SCAN+rVV10 was off by 0.33 eV on average (98% of their mean size), and too low in each. On the same structures the error was 0.26 eV (77%) in HSE06-D3(BJ), 0.21 eV (62%) in rev-vdW-DF2, 0.19 eV (57%) in RPBE. An apparent activation energy of sticking is only a rough measure of the saddle's energy from the gas.", "In 94 random steps of this kind, a second search with two to four times the tries found a path more than 0.1 eV lower, or one with no barrier, in 6, where barriers averaged 1.0 eV. Six slower ones hadn't ended, and neither search can find a mechanism that wasn't among its routes.", "On our structures, mostly of non-metals, VASP's single points repeated 133 of r²SCAN+rVV10's barriers to 0.008 eV on average (1% of their mean size), and 159 reaction energies to 0.012 eV (1%). A finer k-mesh moved such values by under 0.01 eV on average (under 1%), and by 0.17 eV at most.", "Energies are electronic ones, extrapolated to no smearing, with no zero-point, thermal or entropy terms and no spin–orbit coupling. They hold for this slab and coverage, and the slab's size wasn't varied for this case."], "reacting_bonds": {"site_and_mechanism": "SiH(SiH₃)₂ goes to the Ge atom and H to the Si atom", "bonds_to_form": ["Si145–Ge12", "H154–Si11"], "bonds_to_break": ["Si145–H154"]}, "outcome": "One saddle was found on the path.", "values": [{"quantity": "barrier", "definition": "The energy of the saddle less that of the adsorbed complex. The path itself starts 0.20 eV above the latter, and no barrier between those two was calculated.", "eV": {"r²SCAN+rVV10": 0.25, "HSE06-D3(BJ)": 0.35, "rev-vdW-DF2": 0.39, "RPBE": 0.29}, "agreement": "The slab's 3 methods with dispersion span 0.14 eV, or 56% of r²SCAN+rVV10's value.", "zero_point_term_to_add_eV": {"r²SCAN+rVV10": -0.01}}, {"quantity": "saddle's energy from the gas", "definition": "The energy of the saddle less that of the reactants apart. It's negative where the saddle lies below the gas's level.", "eV": {"r²SCAN+rVV10": -0.58, "HSE06-D3(BJ)": -0.74, "rev-vdW-DF2": -0.44, "RPBE": 0.44}, "agreement": "The slab's 3 methods with dispersion agree on the sign, and span 0.30 eV, or 52% of r²SCAN+rVV10's value. RPBE, without dispersion, has the opposite sign to r²SCAN+rVV10.", "zero_point_term_to_add_eV": {"r²SCAN+rVV10": -0.01}}, {"quantity": "reverse barrier", "definition": "The energy of the saddle less that of the path's end.", "eV": {"r²SCAN+rVV10": 1.92, "HSE06-D3(BJ)": 2.03, "rev-vdW-DF2": 1.78, "RPBE": 1.61}, "agreement": "The slab's 3 methods with dispersion span 0.25 eV, or 13% of r²SCAN+rVV10's value.", "zero_point_term_to_add_eV": {"r²SCAN+rVV10": -0.02}}, {"quantity": "largest rise", "definition": "Each method's own largest rise from one state to a later one, between the reactants and the products, among the states that it calculated. In r²SCAN+rVV10 it's from the adsorbed complex to the saddle.", "eV": {"r²SCAN+rVV10": 0.25, "HSE06-D3(BJ)": 0.35, "rev-vdW-DF2": 0.39, "RPBE": 0.44}, "agreement": "The slab's 3 methods with dispersion span 0.14 eV, or 56% of r²SCAN+rVV10's value.", "zero_point_term_to_add_eV": {"r²SCAN+rVV10": -0.01}}, {"quantity": "adsorption energy", "definition": "The energy of the adsorbed complex less that of the reactants apart. It's negative where the gas binds, before it reacts. Only places near the reacting sites were searched.", "eV": {"r²SCAN+rVV10": -0.83, "HSE06-D3(BJ)": -1.09, "rev-vdW-DF2": -0.83, "RPBE": 0.14}, "agreement": "The slab's 3 methods with dispersion agree on the sign, and span 0.26 eV, or 31% of r²SCAN+rVV10's value. RPBE, without dispersion, has the opposite sign to r²SCAN+rVV10.", "zero_point_term_to_add_eV": {"r²SCAN+rVV10": 0.0}}, {"quantity": "reaction energy", "definition": "The energy of the path's end less that of the reactants apart. It's negative where the step releases energy. The product is the minimum in which this path ends, and may not be the lowest.", "eV": {"r²SCAN+rVV10": -2.5, "HSE06-D3(BJ)": -2.78, "rev-vdW-DF2": -2.22, "RPBE": -1.17}, "agreement": "The slab's 3 methods with dispersion agree on the sign, and span 0.56 eV, or 22% of r²SCAN+rVV10's value. RPBE, without dispersion, has the same sign as r²SCAN+rVV10.", "zero_point_term_to_add_eV": {"r²SCAN+rVV10": 0.02}}], "rate_constants": {"about": "log₁₀ of rates in s⁻¹ over one saddle at one site, by harmonic transition-state theory. Each takes its method's energies, and r²SCAN+rVV10's quantum vibrations of the atoms that the zero-point terms cover, with those under 50 cm⁻¹ raised to that. The spread is that of the methods with dispersion. It isn't the whole error, since tunnelling, other paths, anharmonic motion and the other atoms' entropy are left out. None is given where a barrier is too low for the theory, or from a molecule that the method binds by under 3kT. They haven't been checked against measurements, and aren't rates of growth or etching.", "tables": [{"of": "From the gas over the saddle. It's for a free site and an ideal gas at 1 Torr, and holds while adsorbed molecules mostly desorb again. None is given where they would mostly fill the site.", "rates": [{"celsius": 400, "log10_per_second": {"r²SCAN+rVV10": 3.8, "HSE06-D3(BJ)": null, "rev-vdW-DF2": 2.7, "RPBE": -3.9}}, {"celsius": 600, "log10_per_second": {"r²SCAN+rVV10": 2.9, "HSE06-D3(BJ)": 3.8, "rev-vdW-DF2": 2.1, "RPBE": -3.0}, "spread_in_decades": 1.7}, {"celsius": 800, "log10_per_second": {"r²SCAN+rVV10": 2.4, "HSE06-D3(BJ)": 3.1, "rev-vdW-DF2": 1.7, "RPBE": -2.4}, "spread_in_decades": 1.4}, {"celsius": 1000, "log10_per_second": {"r²SCAN+rVV10": 2.1, "HSE06-D3(BJ)": 2.7, "rev-vdW-DF2": 1.5, "RPBE": -2.0}, "spread_in_decades": 1.2}]}, {"of": "From the adsorbed complex over the saddle. The molecule can desorb instead, so this doesn't rank gases by how readily they react.", "rates": [{"celsius": 400, "log10_per_second": {"r²SCAN+rVV10": 9.9, "HSE06-D3(BJ)": 9.1, "rev-vdW-DF2": 8.9, "RPBE": null}, "spread_in_decades": 1.0}, {"celsius": 600, "log10_per_second": {"r²SCAN+rVV10": 10.3, "HSE06-D3(BJ)": 9.7, "rev-vdW-DF2": 9.5, "RPBE": null}, "spread_in_decades": 0.8}, {"celsius": 800, "log10_per_second": {"r²SCAN+rVV10": 10.5, "HSE06-D3(BJ)": 10.0, "rev-vdW-DF2": 9.9, "RPBE": null}, "spread_in_decades": 0.6}, {"celsius": 1000, "log10_per_second": {"r²SCAN+rVV10": 10.7, "HSE06-D3(BJ)": 10.3, "rev-vdW-DF2": 10.1, "RPBE": null}, "spread_in_decades": 0.6}]}, {"of": "Backwards from the path's end over the saddle.", "rates": [{"celsius": 400, "log10_per_second": {"r²SCAN+rVV10": -1.4, "HSE06-D3(BJ)": -2.3, "rev-vdW-DF2": -0.4, "RPBE": 0.9}, "spread_in_decades": 1.9}, {"celsius": 600, "log10_per_second": {"r²SCAN+rVV10": 1.8, "HSE06-D3(BJ)": 1.2, "rev-vdW-DF2": 2.6, "RPBE": 3.6}, "spread_in_decades": 1.4}, {"celsius": 800, "log10_per_second": {"r²SCAN+rVV10": 3.9, "HSE06-D3(BJ)": 3.3, "rev-vdW-DF2": 4.5, "RPBE": 5.3}, "spread_in_decades": 1.2}, {"celsius": 1000, "log10_per_second": {"r²SCAN+rVV10": 5.3, "HSE06-D3(BJ)": 4.8, "rev-vdW-DF2": 5.8, "RPBE": 6.5}, "spread_in_decades": 1.0}]}]}, "notes": ["HSE06-D3(BJ)'s values are less sure, since the program warned of the surface before the step, the saddle, the path's end and the adsorbed complex (dispersion reference change)."], "states": {"about": "All of these are r²SCAN+rVV10's, unless a key names another method. An atom's number is its place in the cell, and a bonded neighbour is any atom within about 1.3 times the sum of the covalent radii, which at a saddle can be a mere contact. Energies count from the surface before the step, with any arriving gas far away. An imaginary wavenumber is from DFT's curvature along a direction that the optimiser's model gave, so its size is a lower limit. Stiff vibrations are the harmonic ones above 1300 cm⁻¹, of the atoms around the reacting bonds alone. Bader's charges are left out where their basins were doubtful, and on a slab with covalent bonds between like atoms, where their signs can mislead. Löwdin's are on another scale, and are too positive by the electrons that their orbitals miss, as their mean shows. A slab's gap and edges are those of the whole thin slab at its k-points, surface states and underside included, so they aren't the material's own. Those points omit Γ, so they can overstate even the slab's gap, and serve only to compare states. Where a molecule has no bound empty level, its LUMO is a state of its box. The dipole is the whole cell's, and is positive where its positive end is on top.", "in_order": [{"state": "the surface before the step", "is": "a minimum", "bonded_neighbours_Å": {"Si11": "Si23 2.33, Si27 2.33, Ge12 2.45", "Ge12": "Si11 2.45, Si24 2.47, Si28 2.47"}, "loewdin_charges_e": {"Si11": 0.27, "Ge12": -0.16, "mean of all atoms": 0.04}, "gap_eV": {"r²SCAN+rVV10": 0.59, "HSE06-D3(BJ)": 0.97}, "band_edges_from_the_vacuum_eV": {"r²SCAN+rVV10": {"highest_filled": -5.33, "lowest_empty": -4.74}, "HSE06-D3(BJ)": {"highest_filled": -5.49, "lowest_empty": -4.53}}, "dipole_e_Å": -0.3}, {"state": "the arriving gas", "is": "a molecule of Si₃H₈", "lengths_Å": {"Si145–H154": 1.49}, "stiff_vibrations_per_cm": [2191, 2198, 2209, 2213, 2217, 2218, 2220, 2222], "bonded_neighbours_Å": {"Si145": "H155 1.49, H154 1.49, Si146 2.34, Si150 2.34", "H154": "Si145 1.49"}, "loewdin_charges_e": {"Si145": 0.24, "H154": -0.06, "mean of all atoms": 0.05}, "homo_lumo_gap_eV": {"r²SCAN+rVV10": 6.35, "HSE06-D3(BJ)": 6.88}}, {"state": "the adsorbed complex", "is": "a minimum off the path, the lowest that was found with the gas whole, which may lie at another site", "energy_eV": -0.83, "lengths_Å": {"Si145–H154": 1.56, "H154–Si11": 1.76, "Si145–Si11": 3.32}, "stiff_vibrations_per_cm": [1883, 2199, 2203, 2205, 2215, 2218, 2227, 2228], "bonded_neighbours_Å": {"Si11": "H154 1.76, Si23 2.34, Si27 2.34, Ge12 2.50", "Si145": "H155 1.49, H154 1.56, Si150 2.35, Si146 2.35", "H154": "Si145 1.56, Si11 1.76"}, "loewdin_charges_e": {"Si11": 0.26, "Si145": 0.34, "H154": -0.11, "mean of all atoms": 0.04}, "gap_eV": {"r²SCAN+rVV10": 0.61, "HSE06-D3(BJ)": 0.99}, "dipole_e_Å": 0.09}, {"state": "the path's start", "is": "a minimum", "energy_eV": -0.63, "lengths_Å": {"Si145–Ge12": 3.41, "H154–Si11": 1.85, "Si145–H154": 1.57}, "other_bonds_since_the_reactants": "Si8–H147 formed"}, {"state": "the saddle", "is": "a saddle", "energy_eV": -0.58, "lengths_Å": {"Si145–Ge12": 2.92, "H154–Si11": 1.63, "Si145–H154": 1.71}, "angles_deg": {"H154–Si145–Ge12": 78, "Si145–H154–Si11": 121}, "imaginary_wavenumber_per_cm": 98, "stiff_vibrations_per_cm": [1621, 1710, 2123, 2190, 2192, 2210, 2227, 2230], "bonded_neighbours_Å": {"Si11": "H154 1.63, Si23 2.34, Si27 2.37, Si145 2.90, Ge12 2.46", "Ge12": "Si24 2.41, Si28 2.44, Si11 2.46, Si145 2.92", "Si145": "H155 1.50, H154 1.71, Si150 2.34, Si146 2.34, Si11 2.90, Ge12 2.92", "H154": "Si11 1.63, Si145 1.71"}, "loewdin_charges_e": {"Si11": 0.22, "Ge12": -0.26, "Si145": 0.32, "H154": -0.05, "mean of all atoms": 0.04}, "gap_eV": {"r²SCAN+rVV10": 0.64, "HSE06-D3(BJ)": 1.02}, "dipole_e_Å": 0.08, "other_bonds_since_the_reactants": "Si8–H147 formed"}, {"state": "the path's end", "is": "a minimum", "energy_eV": -2.5, "lengths_Å": {"Si145–Ge12": 2.39, "H154–Si11": 1.49, "Si145–H154": 4.08}, "stiff_vibrations_per_cm": [1782, 1995, 2158, 2184, 2187, 2208, 2218, 2224], "bonded_neighbours_Å": {"Si11": "H154 1.49, Si23 2.36, Si27 2.36, Ge12 2.45", "Ge12": "Si145 2.39, Si24 2.40, Si28 2.41, Si11 2.45", "Si145": "H155 1.49, Si146 2.34, Si150 2.35, Ge12 2.39", "H154": "Si11 1.49"}, "loewdin_charges_e": {"Si11": 0.19, "Ge12": -0.07, "Si145": 0.14, "H154": -0.04, "mean of all atoms": 0.04}, "gap_eV": {"r²SCAN+rVV10": 0.67, "HSE06-D3(BJ)": 1.05}, "dipole_e_Å": 0.12, "other_bonds_since_the_reactants": "Si8–H147 formed"}]}, "structures": {"about": "Positions in Å of the reacting groups and the atoms that hold them, with the vacuum along +z. The slab is periodic in its plane, so two bonded atoms may be printed a cell apart. The minima and saddles are r²SCAN+rVV10's.", "the path's start": "Si8 10.60 3.89 14.66; Si11 8.60 7.62 14.69; Ge12 10.98 7.62 15.31; Si23 7.79 5.67 13.69; Si24 11.42 5.85 13.69; Si27 7.79 9.68 13.86; Si28 11.46 9.51 13.83; Si145 8.81 6.48 17.67; Si146 10.49 4.85 17.64; H147 11.18 4.46 16.29; H148 11.67 5.32 18.42; H149 10.00 3.55 18.16; Si150 9.65 8.49 18.56; H151 8.92 8.79 19.82; H152 11.09 8.34 18.86; H153 9.43 9.61 17.60; H154 8.12 6.92 16.32; H155 7.66 5.94 18.44", "the saddle": "Si8 10.57 3.87 14.67; Si11 8.52 7.64 14.73; Ge12 10.93 7.59 15.19; Si23 7.80 5.66 13.71; Si24 11.41 5.80 13.65; Si27 7.80 9.71 13.83; Si28 11.45 9.54 13.81; Si145 9.22 6.91 17.45; Si146 10.70 5.10 17.59; H147 11.23 4.44 16.27; H148 11.96 5.59 18.20; H149 10.15 3.93 18.32; Si150 10.28 8.80 18.34; H151 9.66 9.18 19.64; H152 11.70 8.43 18.55; H153 10.18 9.95 17.41; H154 8.08 7.43 16.29; H155 7.99 6.50 18.19", "the path's end": "Si8 10.53 3.84 14.70; Si11 8.30 7.66 14.97; Ge12 10.76 7.64 15.01; Si23 7.80 5.69 13.79; Si24 11.39 5.76 13.66; Si27 7.81 9.66 13.81; Si28 11.44 9.59 13.77; Si145 11.81 7.15 17.10; Si146 12.24 4.84 17.11; H147 11.11 4.04 16.39; H148 13.46 4.50 16.32; H149 12.28 4.19 18.44; Si150 13.91 8.18 17.30; H151 14.45 8.08 18.68; H152 14.89 7.50 16.38; H153 13.83 9.60 16.89; H154 7.83 7.65 16.39; H155 10.99 7.50 18.29"}, "run_times": ["relaxations with the learned potential PET-MAD and D3(BJ) (144 atoms): 45 s on 8 vCPUs (Intel Xeon).", "r²SCAN+rVV10 relaxation in our DFT code, with the learned potential PET-MAD choosing the steps, 5 runs (144 to 155 atoms): 59 to 201 s each on 16 vCPUs (AMD EPYC).", "r²SCAN+rVV10 single point in our DFT code, with a search for lower electronic states, 8 runs (144 to 155 atoms): 119 to 297 s each on 16 vCPUs (AMD EPYC).", "search for the step's paths with the learned potential PET-MAD and D3(BJ), 2 runs (155 to 169 atoms): 5,482 to 5,711 s each on 16 vCPUs (AMD EPYC).", "r²SCAN+rVV10 relaxation of a molecule in our DFT code, with the learned potential PET-MAD choosing the steps (11 atoms): 22 s on 8 vCPUs (AMD EPYC).", "r²SCAN+rVV10 single point of a molecule in our DFT code, with a search for lower electronic states (11 atoms): 31 s on 8 vCPUs (AMD EPYC).", "r²SCAN+rVV10 search for saddles and their ends in our DFT code, with the learned potential PET-MAD choosing the steps (155 atoms): 1,068 s on 16 vCPUs (AMD EPYC).", "rev-vdW-DF2 single point of a molecule in our DFT code, with a search for lower electronic states (11 atoms): 13 s on 8 vCPUs (AMD EPYC).", "RPBE single point of a molecule in our DFT code, with a search for lower electronic states (11 atoms): 8 s on 8 vCPUs (AMD EPYC).", "HSE06-D3(BJ) single point of a molecule in our DFT code, with a search for lower electronic states (11 atoms): 28 s on 8 vCPUs (AMD EPYC).", "rev-vdW-DF2 single point in our DFT code, with a search for lower electronic states (144 atoms): 59 s on 16 vCPUs (AMD EPYC).", "RPBE single point in our DFT code, with a search for lower electronic states (144 atoms): 53 s on 16 vCPUs (AMD EPYC).", "HSE06-D3(BJ) single point in our DFT code, with a search for lower electronic states (144 atoms): 22 s on one H200.", "rev-vdW-DF2 single points on 3 structures in our DFT code, with a search for lower electronic states (155 atoms): 302 s on 16 vCPUs (AMD EPYC).", "RPBE single points on 3 structures in our DFT code, with a search for lower electronic states (155 atoms): 324 s on 16 vCPUs (AMD EPYC).", "HSE06-D3(BJ) single points on 3 structures in our DFT code, with a search for lower electronic states (155 atoms): 60 s on one H200.", "r²SCAN+rVV10 force constants by finite differences in our DFT code, 4 runs (144 to 155 atoms): 346 to 2,226 s each on 16 vCPUs (AMD EPYC, Intel Xeon).", "r²SCAN+rVV10 force constants by finite differences in our DFT code (11 atoms): 328 s on 8 vCPUs (AMD EPYC)."]}